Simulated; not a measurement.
{"fragment": "Rh(CH2CHCH2)3", "formula": "RhC9H15", "covered_by": "CO*, 9 in the cell, or 5.7 a nm²", "face": "Rh(111)", "about": "Part of a network of reactions for the thermal atomic layer deposition of Rh on itself. The slab was cut from the crystal at rev-vdW-DF2's lattice (a = 3.811 Å), and is 6.6 Å thick, with its lowest 50% of atoms held. In rev-vdW-DF2's tests of this slab with Cl, CO and an adatom, a finer k-mesh than the energies' moved an energy of adsorption by up to 0.01 eV (0.6%), a wider cell (where the site was the same) by 0.04 eV (2.1%), and more held layers by 0.06 eV (3.0%), where the percentages are of those energies' mean size. The clean slab has no moment in rev-vdW-DF2, but r²SCAN+rVV10 has a magnetic state that is 3 meV an atom lower, which isn't used.", "method": "Plane-wave PAW DFT in our DFT code. rev-vdW-DF2 made the structures and vibrations, from starts that learned potentials proposed, and r²SCAN+rVV10, optB88-vdW and RPBE are single points on those structures. optB88-vdW is close kin to rev-vdW-DF2, so their agreement shows little. RPBE has no dispersion, so it binds large fragments too weakly, to the slab and to each other. A star marks what is adsorbed. Energies are electronic, with no zero-point energy unless they say so. PET-MAD ran with D3 dispersion. The slab is Rh100, with its lowest 50 atoms held, in a cell of 1.57 nm² by 27.5 Å, with a dipole correction. Its k-mesh is 2×2 shifted for structures and 3×3 for energies, which are extrapolated from a Gaussian smearing of 0.2 eV. Each energy had a search for lower electronic states. rev-vdW-DF2's also tested for a magnet, and the other methods have spin only where it found one. In a bond or a structure the slab's atoms are marked (s) and the layer's (l), and z is from the slab's highest atom under the layer alone. Atoms count as bonded within 1.22 times the sum of their covalent radii plus 0.1 Å, and hollows of different stacking aren't told apart. Wavenumbers are with the slab held still, so by the reduced mass the stretch of a bond to one of its atoms is too low, by up to about half where that atom is much the lighter. The layer is held still too, so the stretch of a heavy atom's bond to one of its light atoms can be several times too low. The layer's copies are spectators, and whatever the equation names is added to them. Every structure has that same count, which stay whole on the slab but are arranged anew, and its energy is taken against the layer alone, as its own search arranged it, which needn't be the lowest way. What is added can squeeze the spectators into the rest of a small cell, which can cost more than on a wide face at this coverage. Only a metal atom that is added, bare or in a complex, may bond to spectators, and not if one of its ligands is their like. Any other bond to one counts as another species, and so as another step. Whether such a layer would form, or last at a process's temperature, isn't tested here.", "the_layer_alone_in_rev-vdW-DF2": {"copies_by_their_bonds": {"C to 3 Rh": 9}}, "known_errors": ["Against 9 binding energies of H, O and small molecules on Ru, Rh and Ir, derived from measurements, the mean absolute error was 0.33 eV (29% of the mean size) in rev-vdW-DF2, 0.49 (43%) in r²SCAN+rVV10, 0.33 (29%) in optB88-vdW and 0.29 (25%) in RPBE. In rev-vdW-DF2, all of them were too strong. RPBE's error is mostly that of NH₃ and two alkanes, which it binds too weakly or not at all. In rev-vdW-DF2, 7 differences between them of over 0.2 eV (0.61 on average) were 25% off, and 100% had the right sign. So rev-vdW-DF2 missed our pass mark (0.2 eV and 25%, with differences under 50% off and 85% right in sign). Trends between faces are barely tested. No measured case had a halogen, a precursor or a large ligand, or was on Mo or a compound.", "In all 26 whole reactions that were checked against tabulated enthalpies (of metal halides, carbonyls and RuO₄), all four methods put the way from the gaseous precursor to the film too far uphill, by a mean 1.6 to 1.9 eV a molecule (47% to 57% of the mean size). Their spread doesn't show this error, and how it's shared among the steps is unknown.", "That check is of clean faces. Among spectators only two values were checked, water's binding among O on Ru and CO's barrier to burning among O on Rh (with 0.44 of a layer, against the measured 0.5), and the mean absolute error was 0.18 eV (20% of the mean size) in rev-vdW-DF2, 0.33 (37%) in r²SCAN+rVV10, 0.18 (21%) in optB88-vdW and 0.27 (30%) in RPBE. These are too few for a pass.", "A lower arrangement may exist. A fragment that is no step's reactant has seldom had such a start.", "Of 161 random states and tops on covered faces, a search twice as long from another seed found one lower by over 0.1 eV for 29 (18%), by 1.12 eV at most, and only a higher one for 25. It found one for 1 of the 2 that had none.", "In 14 random cases with no spin in the narrower cells, VASP's r²SCAN+rVV10 gave the saddles' heights over their two ends within 0.008 eV of this program's on average (1.0% of their mean size), and 0.04 eV at worst."], "search": "The learned potential PET-MAD relaxed 56 starts, and then 32 changes to the lowest. The starts brought the free molecule down onto the layer or into a hole in it, or took its poses from the clean face, so a lower form may lie behind a barrier. One more had DFT's state on the clean face, held while the spectators settled. Some were set aside, as it broke up (2 starts). Another learned potential relaxed the lowest again. DFT relaxed 6 of the proposed structures.", "reaction": "Rh(CH2CHCH2)3(g) → Rh(CH2CHCH2)3*", "its_energy_eV": {"covered": {"rev-vdW-DF2": -2.57, "r²SCAN+rVV10": -3.23, "optB88-vdW": -2.73, "RPBE": 0.74, "range": "3.97 eV, 171% of their mean size (0.66 eV without RPBE)", "signs": "differ, but only by RPBE's"}, "clean": {"rev-vdW-DF2": -2.86, "r²SCAN+rVV10": -3.39, "optB88-vdW": -2.84, "RPBE": -0.22}}, "rise_from_the_clean_face_eV": {"rev-vdW-DF2": 0.29, "r²SCAN+rVV10": 0.15, "optB88-vdW": 0.11, "RPBE": 0.96, "range": "0.85 eV, 225% of their mean size (0.18 eV without RPBE)", "signs": "agree"}, "in_rev-vdW-DF2": {"bonded": "Rh to 3 Rh; C to 1 Rh (×3); C to 2 Rh; H to 1 Rh", "bonded_on_the_clean_face": "Rh to 3 Rh; C to 1 Rh (×3); C to 2 Rh; H to 1 Rh", "bonds_to_the_slab_Å": {"Rh1–Rh(s)": [2.65, 2.65, 2.65], "C7–Rh(s)": [2.12], "C10–Rh(s)": [2.13], "C18–Rh(s)": [2.1], "C23–Rh(s)": [2.14, 2.53], "H24–Rh(s)": [1.87]}, "own_bonds_Å": {"Rh1–C2": 2.19, "Rh1–C5": 2.28, "C2–C5": 1.41, "C5–C7": 1.47, "Rh1–C13": 2.21, "C10–C13": 1.47, "Rh1–C15": 2.15, "C13–C15": 1.42, "Rh1–C21": 2.17, "C18–C21": 1.49, "C21–C23": 1.47, "C23–H24": 1.17}, "bader_charge_e": 0.18, "bader_charges_e": {"Rh1": 0.36, "C2": -0.08, "C5": -0.06, "C7": -0.11, "C10": -0.11, "C13": -0.06, "C15": -0.09, "C18": -0.12, "C21": -0.04, "C23": -0.16}, "work_function_eV": {"the_layer_alone": 6.86, "with_it": 5.64}, "wavenumbers_cm-1": "75 83 108 129 151 164 172 183 197 215 235 244 292 332 357 369 394 404 410 422 439 492 502 523 577 622 630 693 747 781 803 884 884 898 916 941 958 967 984 994 1003 1006 1009 1022 1076 1118 1149 1170 1175 1213 1229 1267 1347 1354 1361 1371 1395 1409 1467 1474 2156 2855 2912 2927 2947 2992 2993 3000 3017 3023 3035 3037 3072 3103 3120", "to_the_nearest_spectators_Å": ["H6–O(l) 2.22", "H16–O(l) 2.23", "H25–O(l) 2.60"], "structure_Å": "Rh1 0.00 0.00 2.04; C2 -1.17 0.62 3.78; H3 -1.89 -0.15 4.08; H4 -0.48 0.94 4.56; C5 -1.52 1.54 2.77; H6 -0.95 2.47 2.72; C7 -2.83 1.55 2.11; H8 -3.32 2.53 2.26; H9 -3.51 0.75 2.44; C10 2.88 1.42 2.14; H11 3.19 2.45 2.35; H12 3.73 0.73 2.28; C13 1.72 1.04 2.96; H14 1.22 1.88 3.46; C15 1.56 -0.27 3.49; H16 2.25 -1.05 3.17; H17 1.12 -0.42 4.48; C18 0.16 -3.15 2.04; H19 1.18 -3.17 2.42; H20 -0.33 -4.11 2.30; C21 -0.66 -2.01 2.54; H22 -0.69 -1.95 3.65; C23 -1.94 -1.80 1.85; H24 -2.42 -2.86 1.69; H25 -2.70 -1.24 2.40; Rh(s) -1.42 -0.89 -0.01; Rh(s) 1.31 -0.86 -0.11; Rh(s) -0.03 1.46 -0.17; Rh(s) -2.73 1.47 -0.01; Rh(s) 2.66 1.46 0.02; Rh(s) 0.04 -3.21 -0.06; Rh(s) -2.68 -3.20 -0.12; O(l) 0.03 4.44 2.48; O(l) 3.92 -2.35 2.49; O(l) -5.29 -1.41 2.52"}, "doubts": ["Some of these results are doubtful; see the notes after them."], "notes_on_the_results": {"doubts": ["On PET-MAD 8 of 64 starts of Rh(CH2CHCH2)3* on the clean face broke up, so it may split as it lands. Its state is only the lowest that stayed whole."]}, "run_times": ["a search for a fragment's layers with the learned potential PET-MAD (162 atoms): 3,281 s on 16 vCPUs (AMD EPYC).", "anneals by molecular dynamics, and relaxations with a learned potential, and not DFT (118 atoms): 119 s on one shared H100.", "relaxations with a learned potential, and not DFT, 2 runs (118 to 143 atoms): 2 s each on one shared H100.", "rev-vdW-DF2 relaxation of a slab in our DFT code, 10 runs (118 to 143 atoms): 148 to 2,780 s each on 16 vCPUs (AMD EPYC, AMD EPYC 9755, Intel Xeon).", "rev-vdW-DF2 single point on a slab in our DFT code, with a search for lower electronic states, 4 runs (118 to 143 atoms): 60 to 2,387 s each on 16 vCPUs (AMD EPYC, AMD EPYC 9755, Intel Xeon).", "a search for a fragment's poses with the learned potential PET-MAD (125 atoms): 641 s on 16 vCPUs (AMD EPYC).", "a search for a fragment's poses among spectators with the learned potential PET-MAD (143 atoms): 674 s on 16 vCPUs (Intel Xeon).", "a search for spectators' places around a held fragment with the learned potential PET-MAD (143 atoms): 152 s on 16 vCPUs (AMD EPYC).", "r²SCAN+rVV10 single point on a slab in our DFT code, with a search for lower electronic states, 2 runs (118 to 143 atoms): 494 to 1,101 s each on 16 vCPUs (AMD EPYC, AMD EPYC 9755).", "optB88-vdW single point on a slab in our DFT code, with a search for lower electronic states, 2 runs (118 to 143 atoms): 214 to 337 s each on 16 vCPUs (AMD EPYC, AMD EPYC 9755).", "RPBE single point on a slab in our DFT code, with a search for lower electronic states, 2 runs (118 to 143 atoms): 326 to 351 s each on 16 vCPUs (Intel Xeon, Intel Xeon Platinum 8375C).", "rev-vdW-DF2 force constants of an adsorbate by finite differences in our DFT code, 5 runs (143 atoms): 2,610 to 3,249 s each on 16 vCPUs (AMD EPYC 9755)."]}